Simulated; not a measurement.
{"formula": "HfSbSe4", "space_group": "C2/m", "property": "optical response and colour of a metal", "method": {"name": "r²SCAN+rVV10", "program": "dft", "known_error": "In our tests on 21 metals, its reflectance near 633 nm missed the measured one by 4 percentage points in the median, but by 19 to 28 in copper, TiN and AuAl₂, and in an earlier test by 38 in VN."}, "notes": ["The spectrum is that of independent particles, without local fields or spin–orbit coupling. The free electrons' damping isn't calculated, but taken as 0.1 eV. The transitions between bands are smeared by 0.1 eV, and their lifetimes, which would smooth peaks and dips, are left out.", "A reflectance is a flat surface's at normal incidence, and the colour is that of its mirror reflection in daylight. They and ε are means over polarisations. The film is free-standing and has that mean ε, and the sunlight is AM1.5G. The sphere is far smaller than the wavelength, and a value for a range is a mean over photon energy. The dip is the lowest clear local minimum from 390 to 750 nm, and its place is only rough.", "Local fields would change ε most for light polarised perpendicular to its layers.", "The lowest plasmon is taken as the first energy at which ε₁ rises through zero with an ε₂ under 2, or under 5 if that zero is sharp. The strongest peak of energy loss can lie far higher. Over 8 eV ε₁ often grazes zero, so the plasmon can be many eV wide, and another zero could have counted. Its energy hasn't been tested against measurement."], "values": {"unscreened_plasma_energy_of_free_electrons_eV": 2.76, "least_unscreened_plasma_energy_over_polarisations_eV": 1.3, "polarisation_of_plasmon_and_onset": "in the direction in which the crystal conducts best", "lowest_plasmon_eV": 18.77, "interband_onset_eV": 0.66, "reflectance_percent": {"450 nm": 29, "550 nm": 34, "633 nm": 34, "650 nm": 33}, "permittivity_at_633_nm": {"ε1": 11, "ε2": 7.3}, "dip_in_reflectance": {"wavelength_nm": 430, "reflectance_percent": 28}, "interband_ε2": {"0.5 eV": 0.65, "0.75 eV": 1.4, "1 eV": 3.0, "1.25 eV": 3.5, "1.5 eV": 3.9, "2 eV": 7.6, "3 eV": 4.7, "5 eV": 10}, "colour_CIELAB": {"L*": 65, "a*": -2, "b*": 5, "C*": 6}, "sunlight_absorbed_by_an_opaque_piece_percent": 68, "daylight_through_a_10_nm_film_percent": 46, "width_of_hyperbolic_range_eV": 0.29, "absorption_of_a_small_sphere_in_water_um2_per_um3": {"400 to 700 nm": 8.6, "700 to 1350 nm": 4.2}, "mean_interband_ε2_from_800_to_2500_nm": 2.6}, "structure": {"cell": {"a": 14.077, "b": 3.78, "c": 6.751, "beta": 118.44}, "sites": [["Hf", "2a", 0, 0, 0], ["Sb", "2d", 0, 0.5, 0.5], ["Se", "4i", 0.129, 0, 0.448], ["Se", "4i", 0.3752, 0, 0.0382]], "relaxed_in": "r²SCAN+rVV10", "starting_structure": "a calculated one from the Alexandria database"}, "ground_state": {"method": "r²SCAN+rVV10", "program": "dft", "energy_above_hull_meV_per_atom": 48, "magnetic_order": "none"}, "notes_on_the_results": {"notes": ["The free electrons' plasma energy is 2.76 eV (3.6 at 5° from c, 2.9 along b and 1.3 nearly perpendicular to the bc plane). The plasmon is given for light polarised in the direction in which the crystal conducts best. That polarisation's ε₁ first rises through zero at 0.89 eV, but with an ε₂ of 6.6 that is too damped to count as a plasmon. The lowest zero that is sharp, or has little loss, is the plasmon at 18.77 eV.", "Up to 8 eV, the mean ε₂ of the transitions between bands has local peaks of 8.2 at 2.4 eV and 14 at 4.0 eV. For light polarised in the direction in which the crystal conducts best, the ε₂ of the transitions between bands first reaches 1 at 0.66 eV. A clear window, in which it stays under 1 just above the plasmon, is looked for only where the plasmon lies under 5 eV.", "At 633 nm, by axis, ε is 9.2 + 2.0i at 44° from a, 11 + 5.2i at 15° from c and 11 + 15i along b. Depending on the polarisation, the reflectance runs from 26 to 43%, a contrast of 17 points.", "Between 0.5 and 5 eV, a small sphere of it in water absorbs with its most prominent peak at 0.75 eV, where its cross-section for each volume is 9.2 μm² per μm³ and ε is −0.63 + 3.4i for the polarisation that absorbs most. By 5 eV that cross-section has risen further, to 41. The sphere's plasmon needs ε₁ near −3.5 and a small ε₂.", "From 0.47 eV to 0.76 eV the crystal is hyperbolic: ε₁ is negative for one polarisation and positive for another, and in both larger in size than ε₂. The loss matters least at 0.57 eV, where ε is −23 + 7.2i at 5° from c and 4.7 + 1.5i nearly perpendicular to the bc plane. Its lower end is set by the positive ε₁, and just beyond it ε is 2.2 + 2.3i nearly perpendicular to the bc plane. Its upper end is set by the negative ε₁, and just beyond it ε is −4.7 + 5.2i at 5° from c."]}, "run_times": {"this_property": ["r²SCAN+rVV10 single point with independent-particle optics (6 atoms, 384 k-points, 102 bands, k·p interpolation between the k-points): 2.8 min on 4 vCPUs (Intel Xeon)."]}}